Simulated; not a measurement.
{"material": "amorphous Ta₆₄Nb₁₆Ti₁₃La₇ oxide", "family": "optical oxide films and glasses", "design": {"base": "Ta", "second": "Ti", "second_percent": 13, "third": "Nb", "third_percent": 16, "fourth": "La", "fourth_percent": 7}, "nominal_atomic_percent": {"La": 2.08, "Nb": 4.75, "O": 70.28, "Ta": 19.02, "Ti": 3.86}, "method": "One cell of this glass, which learned potentials quenched from the melt and DFT then relaxed. One cell's values scatter about the glass's. Springs kept the hot anions from pairing. So fast a quench leaves more disorder than a real glass has, and the composition may really crystallise or unmix. VASP then calculated the cells in r²SCAN+rVV10 at one k-point, without spin. A cell counts as relaxed if no force is over 0.15 eV/Å. A learned potential proposes how the ions follow a strain or a field, and directions in which it slides are pinned. That can leave one cell's modulus a fifth too high. The moduli are Voigt's averages, an upper bound. Neighbours are counted within 1.32 times the cation's usual distance to its three nearest anions, and their means are over the cations. The mean bond length averages each kind of bond's median. The formation energy is from the elements' crystals and molecules, whose runs had their own cutoff and k-meshes, with no correction. The electrons' responses are plain r²SCAN's. The spectrum is of independent electrons on a finer mesh, with the empty bands raised by HSE06's shift. Tauc's line is fitted where α is 30,000 to 200,000 per cm, and no gap is given where it ends well below the cells' lowest transitions. The index is at 633 nm, from ε∞ in a finite field, with that spectrum's dispersion.", "check_against_measurements": {"summary": "Against measurements on dense films and bulk glasses of oxides and oxynitrides, this method's mean error, and its root-mean-square error in a change, were: density 1% low and 5% (45 cases); Young's modulus 18% low and 21% (29 cases); index 1% high and 3% (34 cases); dielectric constant κ 3% low and 37% (76 cases); Tauc gap 13% low and 23% (31 cases, and 1 with no value). Over amorphous materials of all sorts, they were 1% high and 2% for 50 bond lengths, and 1% high and 13% for 53 coordination numbers. No formation energy or thermal conductivity was compared.", "properties": {"density": {"bar": "met", "least_change_taken_as_resolved": "12%"}, "Young's modulus": {"bar": "missed, with an error in a change of 21% (23% among films), against a bar of 11% and 64% for predicting no change", "least_change_taken_as_resolved": "26%"}, "refractive index": {"bar": "missed, with an error in a change of 4.1% among films, against a bar of 3.5% and 19% for predicting no change", "least_change_taken_as_resolved": "7%"}, "dielectric constant κ": {"bar": "missed, with an error in a change of 37% (45% among films), against a bar of 15% and 90% for predicting no change", "least_change_taken_as_resolved": "57%"}, "Tauc gap": {"bar": "missed, with an error in a change of 23%, against a bar of 9% and 39% for predicting no change", "least_change_taken_as_resolved": "26%"}, "mean bond length": {"bar": "missed, with an error in a change of 2.7% among films, against a bar of 2% and 22% for predicting no change", "least_change_taken_as_resolved": "4%"}, "mean coordination number": {"bar": "missed, with an error in a change of 13% (15% among films), against a bar of 10% and 69% for predicting no change", "least_change_taken_as_resolved": "17%"}}}, "atoms_in_the_cell": {"La": 2, "Nb": 5, "O": 71, "Ta": 19, "Ti": 4}, "density_g_per_cm3": 6.635, "youngs_modulus_gpa": 80.755, "mean_coordination": 5.833, "mean_bond_length_angstrom": 2.002, "formation_energy_ev_per_atom": -3.081, "static_dielectric_constant": 26.631, "refractive_index": 2.162, "tauc_gap_ev": 4.438, "bulk_modulus_gpa": 55.391, "shear_modulus_gpa": 32.122, "electronic_dielectric_constant": 4.465, "hse06_gap_between_levels_at_gamma_ev": 4.361, "failures": [], "structure_from_the_learned_potential": {"cubic_cell_side_angstrom": 11.239, "positions_angstrom": {"La": [[4.733, 2.987, 10.291], [3.396, 10.59, 7.555]], "Nb": [[1.178, 4.472, 9.142], [11.141, 5.975, 4.839], [2.065, 2.983, 1.929], [3.453, 0.14, 1.359], [7.327, 8.157, 8.205]], "O": [[4.173, 8.295, 4.282], [1.27, 1.659, 5.088], [11.08, 4.091, 4.312], [4.901, 1.028, 8.745], [1.755, 6.481, 4.889], [9.597, 1.157, 9.066], [9.246, 8.54, 1.99], [6.863, 7.639, 10.058], [0.521, 7.491, 7.9], [1.789, 4.719, 1.38], [5.506, 2.63, 5.275], [10.647, 7.083, 0.258], [2.872, 4.48, 10.184], [5.609, 4.947, 3.388], [5.928, 0.536, 3.476], [8.855, 3.521, 7.695], [10.837, 6.565, 3.084], [0.332, 10.299, 5.664], [10.828, 0.427, 3.301], [3.42, 3.298, 3.158], [0.216, 2.616, 2.104], [0.013, 9.799, 1.458], [7.316, 1.472, 7.357], [7.315, 5.98, 7.684], [3.381, 1.605, 6.722], [5.303, 11.079, 6.062], [9.079, 7.333, 8.79], [8.887, 3.937, 2.873], [10.534, 5.339, 9.065], [8.8, 1.265, 2.267], [2.001, 2.581, 8.668], [5.597, 7.743, 7.67], [3.516, 6.132, 8.026], [7.532, 10.355, 1.925], [8.284, 8.644, 6.624], [4.199, 10.189, 2.536], [2.914, 2.109, 0.519], [1.481, 6.418, 9.914], [6.532, 9.127, 4.165], [2.981, 10.452, 4.94], [1.141, 4.463, 7.326], [1.852, 7.363, 1.307], [5.603, 5.253, 9.701], [6.653, 2.912, 2.036], [0.123, 3.229, 10.152], [0.503, 0.553, 10.803], [9.362, 11.068, 6.757], [2.859, 3.9, 5.62], [7.261, 1.257, 10.981], [7.79, 6.557, 3.205], [5.131, 0.885, 0.839], [5.092, 5.374, 5.894], [1.278, 9.033, 3.487], [9.265, 10.701, 0.112], [2.557, 9.02, 9.196], [11.156, 1.995, 7.294], [7.153, 5.379, 0.735], [9.114, 9.912, 4.017], [4.448, 5.263, 0.884], [2.216, 0.803, 2.663], [2.731, 10.31, 0.099], [9.313, 2.084, 5.099], [7.47, 9.985, 8.98], [5.278, 3.555, 7.868], [10.642, 7.837, 5.352], [11.078, 9.147, 9.898], [2.661, 8.48, 6.668], [9.819, 5.583, 6.185], [6.169, 7.837, 1.451], [1.384, 11.225, 8.58], [4.039, 7.333, 10.785]], "Ta": [[0.111, 7.904, 1.8], [9.245, 1.718, 6.932], [2.83, 6.002, 0.265], [8.299, 0.121, 9.983], [5.321, 5.658, 7.738], [9.585, 10.586, 2.111], [10.771, 7.282, 9.564], [7.436, 8.35, 2.675], [5.477, 1.779, 7.112], [5.037, 10.266, 4.338], [5.778, 6.603, 11.139], [10.103, 2.644, 3.427], [1.223, 0.01, 4.286], [7.223, 4.807, 2.469], [9.763, 9.482, 5.687], [2.441, 8.279, 4.787], [0.369, 1.584, 9.228], [4.49, 4.012, 4.66], [6.81, 1.055, 1.867]], "Ti": [[9.077, 5.274, 7.767], [1.923, 2.694, 6.595], [1.254, 10.211, 10.157], [2.291, 7.527, 8.254]]}}, "structure_relaxed_by_dft": {"cubic_cell_side_angstrom": 11.129, "positions_angstrom": {"La": [[4.873, 2.999, 10.355], [3.261, 10.51, 7.553]], "Nb": [[1.264, 4.518, 8.886], [11.074, 5.85, 4.82], [2.145, 2.889, 1.981], [3.424, 0.076, 1.314], [7.175, 8.066, 8.121]], "O": [[4.106, 8.23, 4.271], [1.164, 1.725, 4.875], [10.959, 4.021, 4.298], [4.756, 0.967, 8.741], [1.825, 6.367, 4.76], [9.553, 1.277, 9.004], [9.198, 8.491, 1.895], [6.842, 7.616, 9.999], [0.524, 7.354, 7.809], [1.939, 4.675, 1.57], [5.659, 2.594, 5.351], [10.545, 6.972, 0.264], [2.875, 4.401, 10.137], [5.608, 4.919, 3.395], [5.851, 0.573, 3.457], [8.697, 3.493, 7.488], [10.735, 6.489, 3.085], [0.324, 10.264, 5.642], [10.703, 0.355, 3.141], [3.61, 3.018, 3.135], [0.268, 2.603, 2.072], [0.047, 9.677, 1.155], [7.28, 1.329, 7.704], [7.172, 5.923, 7.586], [3.362, 1.619, 6.591], [5.277, 10.986, 6.086], [8.941, 7.217, 8.672], [8.818, 3.837, 2.877], [10.441, 5.269, 8.863], [8.718, 1.286, 2.162], [1.986, 2.662, 8.456], [5.394, 7.631, 7.691], [3.317, 5.882, 7.996], [7.456, 10.269, 1.902], [8.168, 8.477, 6.519], [4.177, 10.056, 2.519], [2.939, 2.067, 0.512], [1.453, 6.354, 9.867], [6.472, 9.067, 4.214], [2.937, 10.407, 4.889], [1.021, 4.46, 7.045], [1.865, 7.277, 1.329], [5.604, 5.234, 9.655], [6.532, 2.932, 1.932], [0.259, 3.36, 10.063], [0.429, 0.667, 10.801], [9.24, 10.902, 6.77], [2.842, 3.886, 5.433], [7.108, 1.423, 10.764], [7.802, 6.515, 3.263], [5.118, 0.769, 0.781], [5.029, 5.29, 5.879], [1.211, 9.012, 3.395], [9.027, 10.723, 11.077], [2.401, 8.942, 9.139], [11.057, 1.958, 7.186], [7.204, 5.387, 0.741], [9.016, 9.715, 3.954], [4.508, 5.189, 0.898], [2.182, 0.747, 2.591], [2.661, 10.124, 0.098], [9.192, 1.939, 5.026], [7.27, 9.89, 8.825], [5.237, 3.486, 7.887], [10.716, 7.794, 5.345], [10.833, 9.079, 9.671], [2.638, 8.391, 6.601], [9.609, 5.614, 6.033], [6.148, 7.786, 1.538], [1.335, 0.054, 8.632], [4.012, 7.277, 10.722]], "Ta": [[0.144, 7.818, 1.795], [9.18, 1.686, 6.887], [2.835, 5.883, 0.288], [8.042, 0.293, 9.655], [5.201, 5.56, 7.726], [9.49, 10.495, 1.857], [10.625, 7.188, 9.48], [7.442, 8.304, 2.759], [5.44, 1.693, 7.147], [4.97, 10.185, 4.338], [5.763, 6.602, 11.11], [10.038, 2.504, 3.378], [1.189, 11.109, 4.205], [7.229, 4.784, 2.466], [9.654, 9.342, 5.649], [2.36, 8.179, 4.735], [0.37, 1.673, 9.198], [4.566, 3.893, 4.635], [6.727, 1.072, 1.838]], "Ti": [[8.941, 5.254, 7.632], [1.879, 2.711, 6.407], [1.07, 10.135, 10.21], [2.26, 7.451, 8.188]]}}, "run_times": ["melt and quench on the learned potential PET-MAD-S 1.6 (with VASP's single points, to correct its pressure), 6 runs (101 atoms): 7,502 to 13,390 s each on 4 vCPUs (AMD EPYC).", "r²SCAN+rVV10 relaxation in VASP, 6 runs (101 atoms): 641 to 2,567 s each on 16 vCPUs (AMD EPYC, Intel Xeon).", "r²SCAN response to a field in VASP, 4 runs (101 atoms): 4,491 to 5,390 s each on 16 vCPUs (AMD EPYC, Intel Xeon).", "r²SCAN+rVV10 force constants in VASP, 4 runs (101 atoms): 670 to 1,999 s each on 16 vCPUs (Intel Xeon).", "r²SCAN+rVV10 elastic constants in VASP, 6 runs (101 atoms): 1,033 to 2,485 s each on 16 vCPUs (AMD EPYC, Intel Xeon).", "HSE06 levels in VASP, 4 runs (101 atoms): 321 to 434 s each on 16 vCPUs (AMD EPYC).", "r²SCAN optical spectrum in VASP, 4 runs (101 atoms): 1,030 to 1,432 s each on 16 vCPUs (AMD EPYC).", "r²SCAN response to a field in VASP (again, by damped steps, as the Born charges had missed their sum rule) (101 atoms): 2,950 s on 16 vCPUs (Intel Xeon)."]}